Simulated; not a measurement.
{"formula": "Ni7Sn8", "space_group": "P2/m", "property": "relaxed structure and formation energy", "method": {"name": "r²SCAN", "program": "dft", "known_error": "On alloys and other crystals with few anions or none in our tests, it missed measured formation enthalpies by 0.05 eV per atom and volumes by 1.5% on average. Its competing phases and elements may have used any of our builds. Put on one zero, their energies agreed within 0.13 meV per atom in nine of ten, but about one magnetic run in fifty ended in another state."}, "notes": ["A learned potential took the relaxation's first steps, and DFT finished it. No distortion of lower symmetry was looked for, except any that an order of spins or orbitals brings, so the crystal may be unstable against one.", "The values with spin–orbit coupling rest on a further run, with no atom moved. All the others leave it out.", "The hull is built from a list of measured and predicted phases of these elements, in the same method. Most of those were relaxed by a learned potential and then loosely by DFT, which in a few left the potential's cell as it was.", "In our tests the cohesive energies of 22 transition metals missed by 0.4 eV per atom on average, and a compound carries its elements' errors in proportion.", "The states at the Fermi level are averaged over about 0.1 eV.", "A label such as Ni1 counts that element's sites, in the structure's order.", "The formation energy is relative to ferromagnetic fcc Ni and grey Sn.", "Our list of phases has no other structure of this formula, so none was compared.", "The relaxed crystal is itself among the listed phases, one from the Materials Project.", "r²SCAN puts grey tin, the reference for Sn, about 0.1 eV per atom too far below white tin, the metal (against the real difference in Mehl et al., arXiv:2010.07168). So a metal's formation energy can be about 0.1 eV too high for each Sn atom, as our fit to measured intermetallics also finds, with a wide scatter. That changes its energy above the hull only where elemental Sn is a competing phase."], "structure": {"cell": {"a": 5.179, "b": 4.065, "c": 12.348, "beta": 100.68}, "sites": [["Ni", "1a", 0, 0, 0], ["Ni", "1d", 0.5, 0, 0], ["Ni", "1f", 0, 0.5, 0.5], ["Ni", "2m", 0.3728, 0, 0.2193], ["Ni", "2n", 0.1246, 0.5, 0.2931], ["Sn", "2m", 0.1471, 0, 0.8161], ["Sn", "2m", 0.2388, 0, 0.4301], ["Sn", "2n", 0.2768, 0.5, 0.0809], ["Sn", "2n", 0.3609, 0.5, 0.6687]], "relaxed_in": "r²SCAN", "before_relaxation": {"source": "a calculated one from the Materials Project", "space_group": "P2/m", "cell": {"a": 5.258, "b": 4.088, "c": 12.462, "beta": 100.87}, "sites": [["Ni", "1a", 0, 0, 0], ["Ni", "1d", 0.5, 0, 0], ["Ni", "1f", 0, 0.5, 0.5], ["Ni", "2m", 0.3734, 0, 0.2143], ["Ni", "2n", 0.1277, 0.5, 0.291], ["Sn", "2m", 0.1465, 0, 0.8167], ["Sn", "2m", 0.2425, 0, 0.4303], ["Sn", "2n", 0.2793, 0.5, 0.0796], ["Sn", "2n", 0.3576, 0.5, 0.6682]]}}, "values": {"formation_energy_eV_per_atom": -0.181, "energy_above_hull_meV_per_atom": 15, "cohesive_energy_eV_per_atom": 4.09, "band_gap_eV": 0.0, "states_at_fermi_level_per_eV_per_atom": 0.35, "unenhanced_sommerfeld_coefficient_mJ_per_K2_per_mol_of_atoms": 0.83, "density_g_per_cm3": 8.84, "volume_Å3_per_atom": 17.03, "magnetic_order": "none", "formation_energy_with_spin_orbit_eV_per_atom": -0.178, "band_gap_with_spin_orbit_eV": 0.0, "states_at_fermi_level_with_spin_orbit_per_eV_per_atom": 0.35, "dimensions_of_bonding": 3, "is_polar": false, "nearest_neighbours_Å": {"Ni–Sn": 2.52, "Ni–Ni": 2.59}, "neighbours": {"Ni1": "6 Sn (2 at 2.52 and 4 at 2.58 Å) and 4 Ni (2 at 2.59 and 2 at 3.02 Å)", "Ni2": "4 Ni (2 at 2.59 and 2 at 2.90 Å) and 6 Sn (4 at 2.63 and 2 at 2.64 Å)", "Ni3": "6 Sn (2 at 2.53 and 4 at 2.61 Å) and 2 Ni at 2.75 Å", "Ni4": "7 Sn at 2.60 to 2.82 Å and 4 Ni (2 at 2.66, 1 at 2.90 and 1 at 3.02 Å)", "Ni5": "7 Sn at 2.62 to 2.87 Å and 3 Ni (2 at 2.66 and 1 at 2.75 Å)", "Sn1": "6 Ni at 2.52 to 2.69 Å and 2 Sn at 3.07 Å", "Sn2": "5 Ni (2 at 2.61, 2 at 2.64 and 1 at 2.82 Å) and 5 Sn at 2.93 to 3.31 Å", "Sn3": "7 Ni at 2.58 to 2.87 Å and 5 Sn at 3.18 to 3.41 Å", "Sn4": "5 Ni at 2.53 to 2.69 Å and 5 Sn (2 at 3.07, 2 at 3.29 and 1 at 3.31 Å)"}, "lowest_mixture_of_other_formulas": [{"formula": "NiSn", "space_group": "P6_3/mmc", "share_of_atoms": 0.933, "formation_energy_eV_per_atom": -0.21}, {"formula": "Sn", "share_of_atoms": 0.067}], "energy_above_that_mixture_meV_per_atom": 15}, "notes_on_the_results": {"notes": ["No lower state came from starting with parallel spins."]}, "run_times": {"relaxation_and_ground_state": ["r²SCAN single point, 2 runs (15 atoms): 26 s (40 k-points, spin-polarised) and 28 s (140 k-points, light settings) on 4 vCPUs (Intel Xeon).", "r²SCAN single point, 3 runs (15 atoms): from 17 s (140 k-points, spin-polarised, light settings) to 38 s (360 k-points) on 16 vCPUs (Intel Xeon), summing to 74 s.", "r²SCAN relaxation, 2 runs (15 atoms): 20 s (144 k-points, 5 steps) and 36 s (360 k-points, 4 steps) on 16 vCPUs (Intel Xeon).", "r²SCAN single point with band energies (15 atoms, 192 k-points, bands at 261 k-points): 33 s on 16 vCPUs (Intel Xeon).", "r²SCAN single point with density of states (15 atoms, 72 k-points, 576-point k-mesh for the density of states): 11 s on 16 vCPUs (AMD EPYC).", "r²SCAN+SOC single point with density of states (15 atoms, 72 k-points, 576-point k-mesh for the density of states): 92 s on 16 vCPUs (Intel Xeon).", "Together these used 75 vCPU-minutes."]}}